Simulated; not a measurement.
{"formula": "MoMn2P12", "space_group": "C2/c", "property": "elastic stiffness", "method": {"name": "r²SCAN, from the stresses under strains of about 1% with the atoms relaxed, at 0 K", "program": "dft", "known_error": "In our tests of r²SCAN on semiconductors and insulators without moments, the bulk modulus was typically 6% from the measured one (167 crystals), and the shear modulus 4%, mostly too high (57)."}, "notes": ["The constants are the independent ones, in Voigt's notation, with x along a and y in the plane of a and b.", "The first three moduli are a polycrystal's, as Hill's means of Reuss's and Voigt's bounds, and they give the sound speeds and the Debye temperature. The hydrostatic bulk modulus is a single crystal's, in the limit of zero pressure. The minimum conductivity is Cahill's estimate of what vibrations alone would carry in the same solid fully disordered, at high temperature, and isn't the crystal's.", "An elastically stable crystal can still have unstable vibrations."], "caution": "The crystal's structure or ground state is in some doubt; see the notes after the results.", "values": {"bulk_modulus_GPa": 149, "shear_modulus_GPa": 131, "young_modulus_GPa": 305, "poisson_ratio": 0.16, "elastically_stable": true, "elastic_constants_GPa": {"C11": 291, "C12": 67.1, "C13": 79.7, "C22": 358, "C23": 43.5, "C33": 316, "C44": 120, "C55": 152, "C66": 134, "C15": 10.4, "C25": 10.4, "C35": -8.6, "C46": 13.9}, "density_g_per_cm3": 4.42, "hydrostatic_bulk_modulus_GPa": 149, "bulk_modulus_bounds_GPa": [149, 150], "shear_modulus_bounds_GPa": [130, 133], "universal_anisotropy_index": 0.13, "bulk_over_shear_modulus": 1.14, "young_moduli_along_x_y_z_GPa": [261, 340, 292], "linear_compressibilities_along_x_y_z_per_TPa": [2.34, 2.08, 2.28], "longitudinal_sound_speed_km_per_s": 8.57, "transverse_sound_speed_km_per_s": 5.45, "mean_sound_speed_km_per_s": 5.99, "debye_temperature_K": 732, "minimum_lattice_thermal_conductivity_W_per_m_K": 1.8}, "structure": {"cell": {"a": 15.977, "b": 5.72, "c": 10.572, "beta": 115.95}, "sites": [["Mo", "4e", 0, 0.1952, 0.25], ["Mn", "8f", 0.1806, 0.3093, 0.0458], ["P", "8f", 0.0332, 0.4548, 0.9266], ["P", "8f", 0.0616, 0.1399, 0.6668], ["P", "8f", 0.1165, 0.0518, 0.5046], ["P", "8f", 0.1532, 0.325, 0.241], ["P", "8f", 0.1781, 0.3239, 0.8366], ["P", "8f", 0.2271, 0.323, 0.5751]], "relaxed_in": "r²SCAN", "starting_structure": "a calculated one from the Materials Project"}, "ground_state": {"method": "r²SCAN", "program": "dft", "energy_above_hull_meV_per_atom": 11, "magnetic_order": "none"}, "notes_on_the_results": {"notes": ["The remaining notes are on the crystal's structure and ground state.", "In r²SCAN, a gap as narrow as this crystal's is often half the real one, or less."]}, "run_times": {"this_property": ["r²SCAN relaxation in a fixed cell for the elastic constants, 8 runs (30 atoms, 10×10×10 k-mesh): from 4.3 min (5 steps) to 15 min (6 steps) on 16 vCPUs (AMD EPYC), summing to 80 min."]}}